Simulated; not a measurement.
{"formula": "V3Fe", "space_group": "Fm-3m", "property": "magnetocrystalline anisotropy and orbital moments", "method": {"name": "r²SCAN with spin–orbit coupling, by second variation with a local stand-in for r²SCAN's exchange–correlation kernel in the spins' response", "program": "dft", "known_error": "We haven't tested its orbital moments against measurements."}, "notes": ["Orbital moments are means over a site's atoms, within atomic spheres, in second variation, and positive where parallel to the atom's spin.", "The finest k-mesh has 729 points, with 41 empty bands and a smearing of 0.1 eV.", "The remaining notes are on the crystal's structure and ground state.", "r²SCAN puts the magnetic metals Cr, Fe and Co too low in energy beside many of their compounds, so one that has been made can seem unstable, most of all where that element is among its competing phases.", "r²SCAN can give a metal moments that are too large, or that the real one lacks, and can choose the wrong order."], "caution": "The crystal's structure or ground state is in some doubt; see the notes after the results.", "values": {"anisotropy_constant_MJ_per_m3": null, "spin_magnetisation_T": 0.17, "orbital_moments_μB": {"spins along a": {"V1": -0.004, "V2": -0.017, "Fe": 0.027}}}, "structure": {"cell": {"a": 5.861}, "sites": [["V", "4a", 0, 0, 0], ["V", "8c", 0.25, 0.25, 0.25], ["Fe", "4b", 0.5, 0.5, 0.5]], "relaxed_in": "r²SCAN", "starting_structure": "a calculated one from the Open Quantum Materials Database"}, "ground_state": {"method": "r²SCAN", "program": "dft", "energy_above_hull_meV_per_atom": 23, "magnetic_order": "ferrimagnetic"}, "notes_on_the_results": {"notes": ["In the calculated order, spins are opposed in all of the Fe–V2 pairs at 2.54 Å and in all of the V1–V2 pairs at 2.54 Å. An element's sites are numbered as they come in the structure. The real crystal's pattern can be another.", "Spin–orbit coupling is added to the collinear state by second variation. In r²SCAN the spin moments within atomic spheres are V1 1.01, V2 −0.87, Fe 1.75 μB.", "The crystal and its order are cubic, so to second order in the coupling no direction is favoured. The fourth-order constant that is left isn't calculated. In a metal it is usually some hundredths of a MJ/m³, but can be much more where an atom has a large orbital moment.", "The remaining notes are on the crystal's structure and ground state.", "The crystal lies 23 meV per atom above another structure of this formula, one built by analogy with a form of Mn₃Fe, in space group P4/mmm.", "Another structure of this formula, one from the Materials Project in space group Pm-3n, lies 10 meV per atom below the crystal."]}, "run_times": {"this_property": ["r²SCAN single point with force-theorem magnetic anisotropy (4 atoms, 9×9×9 k-mesh, spin-polarised): 16 s on 4 vCPUs (AMD EPYC)."]}}